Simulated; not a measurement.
{"formula": "Fr2SnAt2Cl2", "space_group": "I4/mmm", "property": "effective masses", "method": {"name": "r²SCAN+rVV10 without spin–orbit coupling or phonons, as the bare bands' conductivity masses, averaged over each edge's carriers at 300 K", "program": "The DFT code and BoltzTraP2 26.3.1", "known_error": "Without spin–orbit coupling, masses in compounds of Tl, Pb, Bi, Po or At can be far off, and in our tests on two lead chalcogenides were about four times the measured ones or more."}, "notes": ["A carrier's mass is the harmonic mean over directions.", "The distance to the next band is the least at one k-point, among the states within 0.1 eV of the edge.", "Spin–orbit coupling on its heavy atoms can change the masses markedly.", "Values are capped at 50 mₑ. A heavier mass is only rough, and the interpolation's noise can make it far too light.", "Coordinates of k are in the reciprocal axes of the conventional cell.", "The remaining notes are on the crystal's structure and ground state.", "Nearly all the compounds of At and Fr from which the hull is built are copies of like elements' compounds, so a missing competing phase is likelier than usual.", "Spin–orbit coupling, left out unless a result names it, is strong in At. In our r²SCAN tests it raised four astatides' formation energies by 0.2 eV per At atom, lowered KAtF₄'s by as much, and narrowed the astatides' gaps by up to 0.9 eV.", "The gap in r²SCAN+rVV10 is typically 20 to 30% too narrow, by our tests.", "With spin–orbit coupling a gap in r²SCAN+rVV10 is usually too narrow, so it needn't be nearer the real one than the gap without."], "structure": {"cell": {"a": 5.63, "c": 19.291}, "sites": [["Fr", "4e", 0, 0, 0.3742], ["Sn", "2a", 0, 0, 0], ["At", "4e", 0, 0, 0.1682], ["Cl", "4c", 0, 0.5, 0]], "relaxed_in": "r²SCAN+rVV10", "starting_structure": "a guess, made by putting other elements into another crystal's structure, with its cell estimated from like compounds, by learned potentials and a fit to DFT's volumes"}, "values": {"electron_mass_mₑ": 0.38, "electron_masses_by_direction_mₑ": {"in the ab plane": 0.26, "along c": 2.9}, "electron_density_of_states_mass_mₑ": 0.79, "effective_density_of_conduction_states_at_300_K_per_cm3": 1.8e+19, "conduction_bottom_at": "zone-boundary point k = (0.5, 0.5, 0)", "distance_to_the_next_conduction_band_eV": 0.0, "hole_mass_mₑ": 0.36, "hole_masses_by_direction_mₑ": {"in the ab plane": 0.24, "along c": "over 50"}, "hole_density_of_states_mass_mₑ": 0.97, "effective_density_of_valence_states_at_300_K_per_cm3": 2.4e+19, "valence_top_at": "zone-boundary point k = (0.5, 0.5, 0)", "distance_to_the_next_valence_band_eV": 1.13}, "ground_state": {"method": "r²SCAN+rVV10", "program": "dft", "energy_above_hull_meV_per_atom": 0, "magnetic_order": "none"}, "notes_on_the_results": {"notes": ["Holes, whose edge lies at the zone-boundary point k = (0.5, 0.5, 0): 0.24 mₑ in the ab plane and 650 along c, with a harmonic mean of 0.36. Their density-of-states mass, with all bands and valleys, is 0.97 mₑ. At the edge's own wavevector, the next band lies 1.23 eV lower. Among the states within 0.1 eV of the edge, that vertical distance falls to about 1.13 eV."]}, "run_times": {"this_property": ["r²SCAN+rVV10 single point with band energies (7 atoms, 32 k-points, bands at 30 k-points): 21 s on 4 vCPUs (Intel Xeon).", "r²SCAN+rVV10 single point with band energies, 5 runs (7 atoms, 32 k-points): from 20 s (bands at 101 k-points) to 43 s (bands at 320 k-points) on 16 vCPUs (Intel Xeon), summing to 2.6 min.", "BoltzTraP2, band interpolation and Boltzmann transport (7 atoms, 3 bands, 549 irreducible k-points): 19 s on 4 vCPUs (AMD EPYC).", "Together these used 45 vCPU-minutes."]}}